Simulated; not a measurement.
{"formula": "Tl2TeI6", "space_group": "P2_1/c", "property": "the gap and the moments in a hybrid functional", "method": {"name": "a hybrid functional, starting from the crystal as relaxed in r²SCAN+rVV10", "program": "dft", "settings": {"hybrid": "r2SCANh"}, "run_in": "r²SCANh", "as_run": ["The DFT code calculated the crystal as relaxed in r²SCAN+rVV10, with no atom moved, in r²SCANh, which has 10% exact exchange at every range, with the rest of exchange and correlation from r²SCAN."], "in_general": "Bands and any moments are made self-consistent in the hybrid from the ground state's magnetic order, with atoms held and without spin–orbit coupling. The less a crystal screens, the more exact exchange it needs. In our tests against 125 nonmagnetic solids' measured gaps, HSE06 was mostly nearer where PBE0 gave under 5 eV, which averaged 0.5 too wide. PBE0 was nearer above. Beyond 6.5 eV both fell short. The DFT code gives the levels and the moments, and our own scripts find the band edges among them.", "caveats": ["Spin–orbit coupling, which is left out, may narrow this gap. In our tests on 202 insulators with thallium, pooled over methods from PBE and r²SCAN to hybrids and G₀W₀, it took 0.15 eV off the gap in the median, and up to 1.0."]}, "notes": ["The DFT code calculated the crystal as relaxed in r²SCAN+rVV10, with no atom moved, in r²SCANh, which has 10% exact exchange at every range, with the rest of exchange and correlation from r²SCAN."], "values": {"band_gap_by_r²SCANh_in_eV": 2.13}, "structure": {"cell": {"a": 7.682, "b": 8.34, "c": 13.541, "beta": 123.75}, "sites": [["Tl", "4e", 0.2903, 0.096, 0.753], ["Te", "2a", 0, 0, 0], ["I", "4e", 0.1619, 0.0061, 0.2553], ["I", "4e", 0.2266, 0.6947, 0.0394], ["I", "4e", 0.3616, 0.1917, 0.0443]], "relaxed_in": "r²SCAN+rVV10", "starting_structure": "a measured one from the Crystallography Open Database"}, "notes_on_the_results": {"notes": ["Band gap (r²SCANh): 2.13 eV, indirect, from a point near k = (0.08, 0.19, −0.26) to the zone-boundary point k = (0.5, 0, 0). The least direct gap is 2.24 eV, at the zone-boundary point k = (0.5, 0, 0). Spin–orbit coupling, which is left out, may narrow this gap. In our tests on 202 insulators with thallium, pooled over methods from PBE and r²SCAN to hybrids and G₀W₀, it took 0.15 eV off the gap in the median, and up to 1.0. r²SCAN+rVV10's own gap is 1.67 eV, and its least direct gap is 1.78 eV. Here k is in the reciprocal axes of the conventional cell."]}, "run_times": {"this_calculation": ["r²SCANh single point with band energies (18 atoms, 18 k-points, bands at 8 k-points): 51 s on 32 vCPUs (AMD EPYC)."]}}